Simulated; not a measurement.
{"material": "amorphous SiO₂/largely crystalline HfO₂ with an oxide layer of 75% Zr and 25% Nd", "family": "dipole layers between amorphous silica and largely crystalline hafnia", "design": {"dopant": "Zr", "codopant": "Nd", "share": 25}, "added_cations_1e14_per_cm2": {"Nd": 1.81, "Zr": 5.44}, "method": "Learned potentials made this structure. NEP89 quenched the two films, and PET-MAD relaxed them, and then, with every mass set to 25 u, melted the middle of the stack at 5000 K, held it at 3200 K for 4.5 ps, cooled it to 1400 K in 9 ps and then to 100 K, and relaxed it. r²SCAN in our DFT code at 500 eV (PAW, Γ point, dipole correction) then relaxed it for up to 12 steps, towards 0.12 eV/Å. Atoms tagged 0 stayed where the potentials put them, and those tagged 2 moved as one body. The undoped stacks' and crystalline oxides' values were calculated beforehand in our DFT code, with the same PAW files. A threshold shift is the vacuum step of a blank, which is the same stack with a layer of HfO₂, less this stack's. The learned potential is poor for open 4f shells, so it melted La in place of Nd, and only the DFT relaxation tells the two apart. There Nd is trivalent, with its 4f electrons held in the core, so their levels are left out of the gap.", "check_against_measurements": "This method missed its check: for six elements, differences between mean shifts were 0.32 V off, where 0.25 was allowed and predicting no change gives 0.44. That supports a large change's direction, and not its size. The other quantities are unchecked. No measured shift was compared for Nd. No measured shift was compared for Zr.", "limits": "There is no silicon channel, gate metal or fixed charge, and the layer was put at the interface by hand. The potentials have no explicit long-range electrostatics. PET-MAD's energies favour large dipoles more than r²SCAN's do, so it probably exaggerates differences between layers. The slab's free faces can set its gap. The melt's height is fixed by an assumed volume for each oxide, which the added thickness mostly repeats.", "note": "This is one small glass. Its step scatters from glass to glass by 0.6 to 1.2 V, depending on the layer, so only the mean of many is a prediction. A state's shares are as our DFT code divides it among the atoms, and another division would give other shares.", "caution": "Some of these results are doubtful; see the notes after them.", "zero_of_the_shifts": "The blank only adds HfO₂ to HfO₂, which should shift nothing, yet its vacuum step lies 0.26 ± 0.05 V from that of the stack with no layer, for an unknown cause. So the zero of these shifts is unsure by about that much, and those from the blank were mostly more negative than the measured ones. This layer's mean shift is negative from the blank and positive from the stack with no layer, so the calculation doesn't show which way it moves a threshold.", "threshold_shift_of_all_cells_V": {"mean": -0.208, "standard_error": 0.073, "cells": 128, "mean_from_the_stack_with_no_layer": 0.056}, "r2SCAN": {"vacuum_step_hafnia_less_silica_eV": 0.086, "slab_gap_eV": 3.684, "highest_filled_state_shares": {"O": 0.94, "Si": 0.0, "Hf": 0.06, "Zr": 0.0, "Nd": 0.0}, "lowest_empty_state_shares": {"O": 0.34, "Si": 0.01, "Hf": 0.02, "Zr": 0.62, "Nd": 0.01}, "threshold_shift_V": -0.86, "largest_force_left_eV_per_angstrom": 0.183, "dopants": {"Nd": {"effective_coordination_number": 5.12, "oxygen_bond_angstrom": 2.386, "share_of_its_oxygens_on_Si": 0.5, "share_of_its_oxygens_on_Hf": 0.33}, "Zr": {"effective_coordination_number": 5.14, "oxygen_bond_angstrom": 2.095, "share_of_its_oxygens_on_Si": 0.4, "share_of_its_oxygens_on_Hf": 0.48}}, "Si_O_Si_bridges": 41, "oxygens_on_one_Si": 13, "O_O_bonds": 0}, "structure_from_the_learned_potentials": {"cell_angstrom": [10.5, 10.5, 29.0], "elements": "O O O O O O Si O O O O Si O Si O O O O O O Si Si O O O Si O O Si Si O O Si O O O Si Si O O O Si O Si O Si O O O O O Si Si Si O O Si Si O Si O Si O Si O O O Si O O O Si O O O Hf O O O Hf Hf Hf O O O Hf Hf O O O O O O O O O O O Hf O O Hf O Hf O Hf O O Hf Hf O O Hf O O Hf Hf Hf O O O O O Hf Hf Hf O O O O O O Hf O O O Hf Hf O O Hf Hf O O Zr Nd O O Zr O Nd O O O O O Zr O O O Zr O Zr O O Zr O", "tags": "10001101011011010100010001101011110100110100101110011000110110110010001012112222121121221212222111111221211221212112211222212111121221121112221211111111111111111111111", "positions_angstrom": [[0.279, 5.019, 12.995], [0.661, 9.747, 8.116], [6.392, 0.08, 5.851], [7.056, 6.276, 7.74], [8.362, 1.591, 12.243], [6.73, 5.054, 9.999], [3.548, 4.322, 8.362], [3.203, 1.943, 11.906], [1.014, 5.761, 5.493], [2.349, 8.613, 9.985], [8.499, 8.959, 17.744], [2.032, 4.522, 5.792], [4.03, 7.134, 11.486], [6.46, 9.243, 9.864], [0.21, 8.219, 5.998], [8.482, 2.115, 9.446], [8.786, 9.761, 6.84], [3.718, 5.36, 9.576], [6.623, 9.384, 8.265], [3.448, 2.837, 9.01], [7.683, 5.137, 8.671], [3.614, 8.647, 11.022], [4.848, 4.446, 7.393], [6.923, 8.059, 5.915], [3.56, 4.6, 5.14], [10.384, 6.45, 9.55], [4.915, 4.676, 12.03], [0.083, 6.417, 7.904], [1.694, 9.973, 9.354], [8.781, 2.547, 7.865], [6.936, 7.77, 10.33], [2.465, 5.052, 11.86], [2.096, 9.993, 13.462], [2.939, 0.369, 14.573], [0.452, 0.403, 5.737], [0.811, 2.913, 11.516], [10.4, 6.648, 6.294], [6.131, 1.59, 6.418], [0.512, 5.073, 10.17], [3.818, 8.21, 14.497], [1.228, 3.154, 5.343], [0.988, 4.5, 11.603], [7.602, 1.926, 6.977], [0.953, 1.858, 6.304], [10.435, 7.617, 10.601], [5.069, 4.354, 5.786], [8.75, 6.024, 9.62], [4.93, 9.346, 10.386], [6.223, 2.242, 10.992], [2.431, 1.623, 6.913], [10.278, 2.245, 7.358], [1.632, 1.534, 11.64], [7.656, 1.499, 10.769], [3.51, 1.493, 8.105], [5.62, 2.829, 5.466], [5.017, 1.381, 7.572], [9.626, 2.981, 16.26], [7.489, 6.341, 10.801], [8.871, 6.285, 5.808], [3.843, 5.537, 11.187], [1.138, 0.578, 10.402], [7.275, 6.494, 6.149], [7.931, 6.29, 12.287], [0.84, 4.81, 14.582], [2.263, 4.556, 7.404], [8.531, 4.134, 7.733], [7.372, 10.41, 10.503], [10.399, 9.663, 6.67], [6.222, 5.468, 5.394], [3.064, 0.186, 8.915], [1.081, 9.341, 16.834], [7.186, 9.444, 6.73], [5.618, 6.754, 18.117], [4.029, 10.222, 23.848], [5.989, 1.665, 18.202], [9.126, 7.758, 19.561], [9.265, 2.576, 21.846], [7.525, 7.782, 23.802], [7.531, 10.225, 23.851], [5.776, 3.823, 23.43], [5.889, 2.963, 19.794], [7.528, 1.165, 22.325], [1.096, 0.668, 12.914], [7.522, 1.359, 20.24], [4.027, 2.529, 23.798], [0.646, 0.044, 18.351], [4.031, 6.409, 22.324], [9.278, 0.045, 22.037], [7.618, 9.125, 20.032], [4.026, 4.972, 23.856], [2.624, 9.78, 19.158], [2.271, 2.569, 21.845], [0.531, 4.969, 23.86], [9.273, 7.823, 21.845], [5.78, 0.046, 22.033], [7.618, 3.817, 19.599], [9.511, 6.489, 18.084], [9.268, 1.005, 18.359], [2.281, 2.857, 19.654], [4.19, 4.082, 19.666], [0.46, 3.925, 19.972], [5.781, 9.074, 23.423], [5.774, 2.573, 21.842], [4.01, 5.587, 18.139], [7.526, 4.974, 23.86], [9.266, 2.658, 19.676], [9.728, 3.578, 17.77], [0.521, 2.527, 23.801], [9.275, 3.824, 23.435], [5.932, 7.802, 19.728], [5.78, 5.294, 22.04], [3.976, 1.507, 20.064], [7.528, 6.412, 22.33], [4.259, 1.506, 16.334], [3.677, 6.235, 16.197], [2.282, 9.071, 23.423], [0.532, 6.406, 22.328], [7.428, 0.032, 18.626], [2.22, 4.207, 18.043], [2.287, 7.818, 21.838], [7.521, 2.531, 23.803], [4.035, 7.78, 23.796], [9.279, 5.297, 22.048], [2.088, 7.988, 19.77], [4.028, 1.16, 22.323], [0.502, 5.322, 18.507], [0.526, 6.587, 20.202], [7.518, 6.618, 20.239], [0.688, 1.412, 20.105], [0.536, 7.777, 23.795], [0.242, 9.06, 19.622], [2.28, 5.291, 22.038], [9.279, 9.076, 23.428], [5.517, 9.63, 18.853], [8.149, 2.454, 15.694], [0.529, 10.218, 23.854], [8.057, 8.649, 15.819], [4.083, 0.381, 18.261], [3.945, 6.937, 20.092], [2.276, 0.043, 22.034], [0.527, 1.159, 22.328], [2.277, 3.823, 23.43], [8.729, 9.747, 14.224], [5.781, 7.822, 21.838], [5.945, 2.662, 16.228], [9.9, 7.517, 13.141], [2.199, 1.526, 17.898], [5.865, 0.827, 13.653], [2.299, 7.911, 15.919], [0.239, 1.79, 16.029], [5.194, 6.208, 14.666], [10.027, 4.237, 15.324], [1.267, 8.788, 14.098], [3.116, 9.562, 12.26], [5.51, 3.396, 14.371], [2.009, 3.654, 14.764], [2.24, 1.935, 15.783], [2.093, 6.849, 18.082], [8.828, 7.112, 14.996], [6.81, 0.108, 16.059], [7.824, 0.961, 14.099], [3.822, 9.412, 16.782], [4.918, 9.83, 15.19], [1.191, 6.298, 15.062], [5.344, 4.214, 17.144], [5.006, 2.626, 12.499], [6.211, 8.178, 15.278]]}, "structure_after_r2SCAN": {"cell_angstrom": [10.5, 10.5, 29.0], "elements": "O O O O O O Si O O O O Si O Si O O O O O O Si Si O O O Si O O Si Si O O Si O O O Si Si O O O Si O Si O Si O O O O O Si Si Si O O Si Si O Si O Si O Si O O O Si O O O Si O O O Hf O O O Hf Hf Hf O O O Hf Hf O O O O O O O O O O O Hf O O Hf O Hf O Hf O O Hf Hf O O Hf O O Hf Hf Hf O O O O O Hf Hf Hf O O O O O O Hf O O O Hf Hf O O Hf Hf O O Zr Nd O O Zr O Nd O O O O O Zr O O O Zr O Zr O O Zr O", "tags": "10001101011011010100010001101011110100110100101110011000110110110010001012112222121121221212222111111221211221212112211222212111121221121112221211111111111111111111111", "positions_angstrom": [[0.169, 4.769, 12.751], [0.661, 9.747, 8.116], [6.392, 0.08, 5.851], [7.056, 6.276, 7.74], [8.498, 1.468, 12.139], [6.702, 5.035, 9.967], [3.548, 4.322, 8.362], [3.243, 1.765, 11.824], [1.014, 5.761, 5.493], [2.432, 8.488, 9.824], [8.617, 8.48, 17.412], [2.032, 4.522, 5.792], [4.054, 7.054, 11.443], [6.476, 9.202, 9.857], [0.21, 8.219, 5.998], [8.516, 2.084, 9.417], [8.786, 9.761, 6.84], [3.738, 5.378, 9.536], [6.623, 9.384, 8.265], [3.448, 2.837, 9.01], [7.683, 5.137, 8.671], [3.622, 8.554, 10.952], [4.848, 4.446, 7.393], [6.923, 8.059, 5.915], [3.56, 4.6, 5.14], [10.406, 6.323, 9.53], [4.856, 4.616, 12.03], [0.083, 6.417, 7.904], [1.736, 9.88, 9.318], [8.781, 2.547, 7.865], [6.989, 7.743, 10.313], [2.39, 4.996, 11.715], [2.057, 9.862, 13.401], [2.986, 0.129, 14.482], [0.452, 0.403, 5.737], [0.888, 2.738, 11.301], [10.4, 6.648, 6.294], [6.131, 1.59, 6.418], [0.488, 4.869, 9.964], [3.862, 7.87, 14.144], [1.228, 3.154, 5.343], [0.972, 4.318, 11.402], [7.602, 1.926, 6.977], [0.953, 1.858, 6.304], [10.558, 7.409, 10.646], [5.069, 4.354, 5.786], [8.753, 5.986, 9.644], [4.952, 9.276, 10.372], [6.297, 2.229, 10.967], [2.431, 1.623, 6.913], [10.278, 2.245, 7.358], [1.666, 1.366, 11.603], [7.706, 1.452, 10.725], [3.51, 1.493, 8.105], [5.62, 2.829, 5.466], [5.017, 1.381, 7.572], [9.766, 2.602, 15.951], [7.455, 6.293, 10.805], [8.871, 6.285, 5.808], [3.81, 5.472, 11.15], [1.128, 0.361, 10.427], [7.275, 6.494, 6.149], [7.8, 6.196, 12.31], [0.874, 4.515, 14.275], [2.263, 4.556, 7.404], [8.531, 4.134, 7.733], [7.391, 10.365, 10.482], [10.399, 9.663, 6.67], [6.222, 5.468, 5.394], [3.064, 0.186, 8.915], [1.257, 8.751, 16.627], [7.186, 9.444, 6.73], [5.806, 6.28, 17.71], [4.17, 9.726, 23.46], [6.172, 1.129, 17.888], [9.278, 7.254, 19.201], [9.406, 2.079, 21.458], [7.666, 7.286, 23.414], [7.672, 9.728, 23.462], [5.917, 3.327, 23.042], [5.958, 2.548, 19.364], [7.668, 0.668, 21.937], [1.081, 0.573, 12.894], [7.705, 0.876, 19.878], [4.167, 2.033, 23.409], [0.777, -0.458, 18.06], [4.172, 5.913, 21.936], [9.419, -0.451, 21.648], [7.773, 8.631, 19.722], [4.166, 4.476, 23.468], [2.827, 9.237, 18.864], [2.412, 2.073, 21.457], [0.672, 4.473, 23.472], [9.414, 7.327, 21.456], [5.921, -0.45, 21.645], [7.732, 3.321, 19.326], [9.668, 5.981, 17.71], [9.422, 0.526, 17.981], [2.414, 2.335, 19.307], [4.105, 3.62, 19.314], [0.685, 3.438, 19.528], [5.921, 8.578, 23.034], [5.915, 2.076, 21.454], [4.226, 5.145, 17.744], [7.667, 4.478, 23.472], [9.384, 2.179, 19.324], [9.771, 3.148, 17.467], [0.662, 2.031, 23.412], [9.416, 3.328, 23.046], [6.09, 7.321, 19.36], [5.92, 4.797, 21.652], [4.159, 1.034, 19.709], [7.669, 5.916, 21.942], [4.38, 1.18, 16.113], [3.884, 5.753, 15.815], [2.422, 8.575, 23.035], [0.673, 5.91, 21.939], [7.586, -0.453, 18.347], [2.301, 3.48, 17.284], [2.428, 7.322, 21.45], [7.661, 2.034, 23.415], [4.176, 7.284, 23.408], [9.42, 4.801, 21.66], [2.229, 7.454, 19.396], [4.168, 0.664, 21.934], [0.651, 4.838, 18.058], [0.663, 6.066, 19.8], [7.662, 6.125, 19.84], [0.784, 0.902, 19.778], [0.677, 7.281, 23.406], [0.399, 8.55, 19.314], [2.42, 4.795, 21.649], [9.42, 8.579, 23.04], [5.693, 9.12, 18.471], [8.305, 2.055, 15.377], [0.67, 9.722, 23.465], [8.082, 8.258, 15.498], [4.231, -0.12, 17.95], [4.116, 6.436, 19.68], [2.417, -0.453, 21.646], [0.668, 0.663, 21.939], [2.418, 3.326, 23.042], [8.84, 9.334, 13.915], [5.921, 7.325, 21.45], [6.11, 2.201, 15.998], [10.072, 7.243, 13.068], [2.328, 0.954, 17.667], [5.937, 0.706, 13.424], [2.46, 7.479, 15.61], [0.43, 1.486, 15.728], [5.339, 5.928, 14.155], [10.126, 3.946, 15.118], [1.292, 8.563, 13.917], [3.061, 9.47, 12.145], [5.538, 3.26, 14.301], [2.068, 3.421, 14.357], [2.4, 1.964, 15.769], [2.27, 6.239, 17.722], [8.883, 6.707, 14.831], [6.885, -0.209, 15.666], [7.957, 0.582, 13.869], [3.998, 8.97, 16.442], [4.925, 9.516, 14.814], [1.242, 6.019, 14.702], [5.61, 3.593, 17.23], [5.025, 2.443, 12.469], [6.275, 7.901, 14.789]]}, "notes_on_the_results": {"known_limit": "Where our DFT code holds a lanthanide's 4f shell in the core, it uses pslibrary's PAW files with an added f projector. That projector was set by agreement with VASP, so a repeat in VASP isn't wholly independent. "}, "run_times": ["melt and quench of 2 cells with the learned potential PET-MAD, 64 runs (167 atoms): 2,151 to 5,577 s each on 4 vCPUs (AMD EPYC, Intel Xeon).", "r²SCAN relaxation in our DFT code, 128 runs (167 atoms): 138 to 775 s each on 16 vCPUs (AMD EPYC, Intel Xeon).", "HSE06 single point in our DFT code, 4 runs (167 atoms): 468 to 963 s each on 16 vCPUs (AMD EPYC, Intel Xeon)."]}